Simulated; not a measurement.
{"formula": "NaGeSbO5", "space_group": "C2/c", "property": "elastic stiffness", "method": {"name": "r²SCAN, from the stresses under strains of about 1% with the atoms relaxed, at 0 K", "program": "dft", "known_error": "In our tests of r²SCAN on semiconductors and insulators without moments, the bulk modulus was typically 6% from the measured one (167 crystals), and the shear modulus 4%, mostly too high (57)."}, "notes": ["The constants are the independent ones, in Voigt's notation, with x along a and y in the plane of a and b.", "The first three moduli are a polycrystal's, as Hill's means of Reuss's and Voigt's bounds, and they give the sound speeds and the Debye temperature. The hydrostatic bulk modulus is a single crystal's, in the limit of zero pressure. The minimum conductivity is Cahill's estimate of what vibrations alone would carry in the same solid fully disordered, at high temperature, and isn't the crystal's.", "An elastically stable crystal can still have unstable vibrations.", "The values leave out spin–orbit coupling.", "The remaining notes are on the crystal's structure and ground state.", "The gap in r²SCAN is typically 20 to 30% too narrow, by our tests."], "caution": "Some of these results are doubtful; see the notes after them.", "values": {"bulk_modulus_GPa": 104, "shear_modulus_GPa": 53.1, "young_modulus_GPa": 136, "poisson_ratio": 0.28, "elastically_stable": true, "elastic_constants_GPa": {"C11": 130, "C12": 66.5, "C13": 61.3, "C22": 240, "C23": 73.0, "C33": 224, "C44": 35.9, "C55": 92.4, "C66": 49.6, "C15": 32.2, "C25": 16.3, "C35": -19.8, "C46": 20.5}, "density_g_per_cm3": 5.0, "hydrostatic_bulk_modulus_GPa": 98.2, "bulk_modulus_bounds_GPa": [98.2, 111], "shear_modulus_bounds_GPa": [44.4, 61.9], "universal_anisotropy_index": 2.1, "bulk_over_shear_modulus": 1.97, "young_moduli_along_x_y_z_GPa": [91.4, 197, 173], "linear_compressibilities_along_x_y_z_per_TPa": [6.29, 1.99, 1.9], "longitudinal_sound_speed_km_per_s": 5.92, "transverse_sound_speed_km_per_s": 3.26, "mean_sound_speed_km_per_s": 3.63, "debye_temperature_K": 468, "minimum_lattice_thermal_conductivity_W_per_m_K": 1.3}, "structure": {"cell": {"a": 6.742, "b": 8.904, "c": 7.248, "beta": 114.75}, "sites": [["Na", "4e", 0, 0.3331, 0.25], ["Ge", "4e", 0, 0.686, 0.25], ["Sb", "4a", 0, 0, 0], ["O", "4e", 0, 0.0785, 0.25], ["O", "8f", 0.1097, 0.2023, 0.6161], ["O", "8f", 0.192, 0.4368, 0.9213]], "relaxed_in": "r²SCAN", "starting_structure": "a measured one from the Crystallography Open Database"}, "ground_state": {"method": "r²SCAN", "program": "dft", "energy_above_hull_meV_per_atom": 0, "magnetic_order": "none"}, "notes_on_the_results": {"notes": ["The crystal is so anisotropic that its polycrystal's shear modulus, and what follows from that, is only a rough guide.", "The remaining notes are on the crystal's structure and ground state.", "Learned potentials relaxed some other structures of this formula and put them higher, and DFT didn't calculate them, so one may still be lower."]}, "run_times": {"this_property": ["r²SCAN relaxation in a fixed cell for the elastic constants, 4 runs (16 atoms, 100 k-points, 5 steps): 44 to 51 s each on 4 vCPUs, summing to 3.0 min.", "r²SCAN relaxation in a fixed cell for the elastic constants, 5 runs (16 atoms, 100 k-points): from 8 s (2 steps) to 27 s (6 steps) on 16 vCPUs (AMD EPYC), summing to 1.7 min.", "Together these used 39 vCPU-minutes."]}}